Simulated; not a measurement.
{"formula": "CdMoTeO6", "space_group": "P-42_1m", "property": "infrared spectrum", "method": {"name": "r²SCAN+rVV10, from the harmonic vibrations at Γ and the Born charges, with the response to a field in r²SCAN", "program": "dft", "known_error": "In our tests of r²SCAN on 200 measured infrared and Raman lines of 41 crystals, half of the frequencies were within 1.6% and nine in ten within 7%, soft ones worst, but no intensity was compared with a measurement."}, "notes": ["By symmetry, the optical modes are 8A1 + 4B1, seen in Raman spectra alone; 8B2 + 14E, seen in both Raman and infrared spectra; and 3A2, seen in neither.", "Only a few kinds of bond are examined in naming a mode's motion, so it may also stretch others.", "The lines are at their harmonic, transverse frequencies. Stability away from Γ wasn't calculated. Intensities are areas, averaged over directions and for a mole of the formula as it's written. A relative one has the largest as 100, and is null where symmetry forbids the line. Brackets give the direction of the field that is absorbed. Only the main shares of the kinetic energy are given.", "The values leave out spin–orbit coupling.", "The remaining notes are on the crystal's structure and ground state.", "In a wide-gap oxide of Ti, V, Nb, Ta, Mo or W, the gap in r²SCAN+rVV10 is typically 0 to 15% below the measured edge of absorption, by our tests."], "caution": "Some of these results are doubtful; see the notes after them.", "values": {"infrared_active_lines": 22, "strongest_line_cm-1": 666, "its_intensity_km_per_mol": 1785, "total_intensity_km_per_mol": 8652, "highest_polar_longitudinal_frequency_cm-1": 974, "lines": [{"frequency_cm-1": 47, "symmetry": "B1", "relative_intensity": null, "raman_active": true, "kinetic_energy": "Cd 57%, O 43%"}, {"frequency_cm-1": 50, "symmetry": "E (⊥ c)", "relative_intensity": 2, "raman_active": true, "kinetic_energy": "Te 44%, O 27%"}, {"frequency_cm-1": 64, "symmetry": "E (⊥ c)", "relative_intensity": 2, "raman_active": true, "kinetic_energy": "O 58%, Mo 23%, Cd 15%"}, {"frequency_cm-1": 100, "symmetry": "E (⊥ c)", "relative_intensity": 6, "raman_active": true, "kinetic_energy": "Cd 40%, Te 24%, Mo 19%"}, {"frequency_cm-1": 114, "symmetry": "A1", "relative_intensity": null, "raman_active": true, "kinetic_energy": "Mo 67%, O 30%"}, {"frequency_cm-1": 121, "symmetry": "E (⊥ c)", "relative_intensity": 22, "raman_active": true, "kinetic_energy": "Te 46%, O 25%, Cd 23%"}, {"frequency_cm-1": 125, "symmetry": "B2 (∥ c)", "relative_intensity": 3, "raman_active": true, "kinetic_energy": "Mo 41%, Cd 30%, O 22%"}, {"frequency_cm-1": 135, "symmetry": "B1", "relative_intensity": null, "raman_active": true, "kinetic_energy": "O 62%, Cd 38%"}, {"frequency_cm-1": 140, "symmetry": "E (⊥ c)", "relative_intensity": 2, "raman_active": true, "kinetic_energy": "O 38%, Cd 31%, Mo 28%"}, {"frequency_cm-1": 156, "symmetry": "A1", "relative_intensity": null, "raman_active": true, "kinetic_energy": "Te 83%"}, {"frequency_cm-1": 165, "symmetry": "A2", "relative_intensity": null, "raman_active": false, "kinetic_energy": "O 100%"}, {"frequency_cm-1": 178, "symmetry": "E (⊥ c)", "relative_intensity": 53, "raman_active": true, "kinetic_energy": "O 90%"}, {"frequency_cm-1": 194, "symmetry": "E (⊥ c)", "relative_intensity": 32, "raman_active": true, "kinetic_energy": "O 62%, Cd 22%"}, {"frequency_cm-1": 205, "symmetry": "B2 (∥ c)", "relative_intensity": 1, "raman_active": true, "kinetic_energy": "Te 49%, Cd 42%"}, {"frequency_cm-1": 247, "symmetry": "E (⊥ c)", "relative_intensity": 5, "raman_active": true, "kinetic_energy": "O 50%, Te 33%, Cd 15%"}, {"frequency_cm-1": 283, "symmetry": "B1", "relative_intensity": null, "raman_active": true, "kinetic_energy": "O 96%"}, {"frequency_cm-1": 291, "symmetry": "B2 (∥ c)", "relative_intensity": 11, "raman_active": true, "kinetic_energy": "O 90%"}, {"frequency_cm-1": 297, "symmetry": "A1", "relative_intensity": null, "raman_active": true, "kinetic_energy": "O 95%"}, {"frequency_cm-1": 307, "symmetry": "A2", "relative_intensity": null, "raman_active": false, "kinetic_energy": "O 100%"}, {"frequency_cm-1": 329, "symmetry": "E (⊥ c)", "relative_intensity": 6, "raman_active": true, "kinetic_energy": "O 86%"}, {"frequency_cm-1": 336, "symmetry": "E (⊥ c)", "relative_intensity": 0, "raman_active": true, "kinetic_energy": "O 92%"}, {"frequency_cm-1": 353, "symmetry": "A1", "relative_intensity": null, "raman_active": true, "kinetic_energy": "O 97%"}, {"frequency_cm-1": 369, "symmetry": "B2 (∥ c)", "relative_intensity": 0, "raman_active": true, "kinetic_energy": "O 97%"}, {"frequency_cm-1": 375, "symmetry": "A1", "relative_intensity": null, "raman_active": true, "kinetic_energy": "O 92%"}, {"frequency_cm-1": 393, "symmetry": "B2 (∥ c)", "relative_intensity": 0, "raman_active": true, "kinetic_energy": "O 91%"}, {"frequency_cm-1": 444, "symmetry": "E (⊥ c)", "relative_intensity": 80, "raman_active": true, "kinetic_energy": "O 81%"}, {"frequency_cm-1": 492, "symmetry": "B1", "relative_intensity": null, "raman_active": true, "kinetic_energy": "O 98%"}, {"frequency_cm-1": 520, "symmetry": "A2", "relative_intensity": null, "raman_active": false, "kinetic_energy": "O 100%"}, {"frequency_cm-1": 626, "symmetry": "E (⊥ c)", "relative_intensity": 37, "raman_active": true, "kinetic_energy": "O 81%, Mo 15%", "motion": "stretches Mo–O"}, {"frequency_cm-1": 658, "symmetry": "B2 (∥ c)", "relative_intensity": 55, "raman_active": true, "kinetic_energy": "O 89%"}, {"frequency_cm-1": 666, "symmetry": "E (⊥ c)", "relative_intensity": 100, "raman_active": true, "kinetic_energy": "O 90%"}, {"frequency_cm-1": 725, "symmetry": "A1", "relative_intensity": null, "raman_active": true, "kinetic_energy": "O 93%"}, {"frequency_cm-1": 760, "symmetry": "B2 (∥ c)", "relative_intensity": 3, "raman_active": true, "kinetic_energy": "O 92%", "motion": "stretches Mo–O"}, {"frequency_cm-1": 761, "symmetry": "A1", "relative_intensity": null, "raman_active": true, "kinetic_energy": "O 90%", "motion": "stretches Mo–O"}, {"frequency_cm-1": 899, "symmetry": "E (⊥ c)", "relative_intensity": 50, "raman_active": true, "kinetic_energy": "O 81%, Mo 19%", "motion": "stretches Mo–O"}, {"frequency_cm-1": 959, "symmetry": "B2 (∥ c)", "relative_intensity": 12, "raman_active": true, "kinetic_energy": "O 92%", "motion": "stretches Mo–O"}, {"frequency_cm-1": 967, "symmetry": "A1", "relative_intensity": null, "raman_active": true, "kinetic_energy": "O 90%", "motion": "stretches Mo–O"}]}, "structure": {"cell": {"a": 5.261, "c": 8.991}, "sites": [["Cd", "2a", 0, 0, 0], ["Mo", "2c", 0, 0.5, 0.3155], ["Te", "2c", 0, 0.5, 0.7383], ["O", "4e", 0.1821, 0.6821, 0.4321], ["O", "4e", 0.2823, 0.7823, 0.7869], ["O", "4e", 0.306, 0.806, 0.1258]], "relaxed_in": "r²SCAN+rVV10", "starting_structure": "a measured one from the Crystallography Open Database"}, "ground_state": {"method": "r²SCAN+rVV10", "program": "dft", "energy_above_hull_meV_per_atom": 9, "magnetic_order": "none"}, "notes_on_the_results": {"notes": ["The second strongest line, at 444 cm⁻¹, is 80% as strong as the strongest, so a small error could make them change places.", "The Born charges, as means over directions and each element's atoms, are 2.54 for Cd, 4.99 for Mo, 4.89 for Te and −2.07 for O. A line's dipole needn't follow from the mean Born charges, since their principal values run from 3.80 to 6.17 for Mo, from 3.18 to 6.83 for Te and from −5.64 to −0.54 for O."]}, "run_times": {"this_property": ["r²SCAN+rVV10 finite-difference Γ-point phonons with their ground state (18 atoms, 36 k-points): 69 s on 16 vCPUs (AMD EPYC).", "r²SCAN DFPT permittivity and Born charges with their ground state (18 atoms, 36 k-points, further k-points of its own for the field's response): 14 s on 16 vCPUs (Intel Xeon).", "Together these used 22 vCPU-minutes."]}}